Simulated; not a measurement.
{"series": "On fluorinated β-Ga₂O₃(010), with 11.6 F per nm², one Ga atom takes one CF₃COO after another", "what_changes": "their number", "about": "These values are gathered from the members' own records, and the series may have further members that aren't given here. A pair of members is compared in the methods that have both. The methods disagree on it if two put it in opposite orders, each by more than any stated margin, and it's otherwise too close to tell if one is within that margin. Signs are counted likewise. A percentage is null where the mean size is within the margin. Agreement between methods doesn't show that they're right.", "quantities": [{"quantity": "the energy to take up the last ligand from its acid, in eV", "methods_and_checks": ["A model of a step in thermal atomic layer etching. Materials and reagents are varied systematically, so this pair needn't be a known or workable etch. Each value is the energy of its equation's right side less the left, so a large positive one is a very unfavourable step. What isn't in square brackets is a gas. Each gas is the one written molecule, though some would condense or form dimers, as those of Al and Ga do strongly. Plane-wave PAW DFT, with no zero-point terms. Learned potentials proposed the structures, r²SCAN+rVV10 converged them, and any other method is a single point on those. RPBE has no dispersion term, so can put a state that dispersion binds, as it does a large adsorbed molecule, far too high. This sort missed our check against the temperatures at which chlorosilanes and TiCl₄ begin to etch fluoride powders, which tests only an order. Over 17 cases, the energy of an atom's whole removal from one flat face in r²SCAN+rVV10 put 28 of 38 like pairs (74%) in the measured order, where the mark was 75% and chance gives 50%. Those cases rest on seven slabs, and no other ligand or sort of surface was tested. With two or more ligands on the atom, one search alone can miss a far lower form. "], "members": [{"member": "1", "note": "[surface] + CF₃COOH → [Ga with 1 CF₃COO] + HF. The whole face can rebuild to a lower form.", "r²SCAN+rVV10": -1.01, "HSE06-D3(BJ)": -0.97, "rev-vdW-DF2": -0.82, "RPBE": -0.36, "ωB97M-V": -1.01}, {"member": "2", "note": "[Ga with 1 CF₃COO] + CF₃COOH → [Ga with 2 CF₃COO] + HF. The whole face can rebuild to a lower form.", "r²SCAN+rVV10": -0.45, "HSE06-D3(BJ)": -0.38, "rev-vdW-DF2": -0.25, "RPBE": 0.43, "ωB97M-V": -0.44}, {"member": "3", "note": "[Ga with 2 CF₃COO] + CF₃COOH → [Ga with 3 CF₃COO] + HF. By a learned potential, the surface with 3 CF₃COO on its Ga atom and 3 F fewer is metastable by about 1.1 eV. The whole face can rebuild to a lower form.", "r²SCAN+rVV10": 0.27, "HSE06-D3(BJ)": 0.41, "rev-vdW-DF2": 0.4, "RPBE": 1.16, "ωB97M-V": 0.23}], "agreement": {"margin": 0.03, "all methods but RPBE": {"on_each_member's_sign": {"agree": 3, "disagree": 0}, "on_each_pair's_order": {"agree": 3, "disagree": 0}}, "all methods": {"on_each_member's_sign": {"agree": 2, "disagree": 1}, "on_each_pair's_order": {"agree": 3, "disagree": 0}}, "HSE06-D3(BJ) against r²SCAN+rVV10": {"on_each_member's_sign": {"agree": 3, "disagree": 0}, "on_each_pair's_order": {"agree": 3, "disagree": 0}, "mean_difference": 0.0833, "mean_absolute_difference_as_percent_of_the_mean_size": 14.5, "mean_absolute_difference_in_changes_between_members_as_percent_of_their_mean_size": 7.8}, "rev-vdW-DF2 against r²SCAN+rVV10": {"on_each_member's_sign": {"agree": 3, "disagree": 0}, "on_each_pair's_order": {"agree": 3, "disagree": 0}, "mean_difference": 0.173, "mean_absolute_difference_as_percent_of_the_mean_size": 30.1, "mean_absolute_difference_in_changes_between_members_as_percent_of_their_mean_size": 5.5}, "ωB97M-V against r²SCAN+rVV10": {"on_each_member's_sign": {"agree": 3, "disagree": 0}, "on_each_pair's_order": {"agree": 3, "disagree": 0}, "mean_difference": -0.01, "mean_absolute_difference_as_percent_of_the_mean_size": 2.9, "mean_absolute_difference_in_changes_between_members_as_percent_of_their_mean_size": 3.9}, "RPBE against r²SCAN+rVV10": {"on_each_member's_sign": {"agree": 2, "disagree": 1}, "on_each_pair's_order": {"agree": 3, "disagree": 0}, "mean_difference": 0.807, "mean_absolute_difference_as_percent_of_the_mean_size": 139.9, "mean_absolute_difference_in_changes_between_members_as_percent_of_their_mean_size": 18.7}}}, {"quantity": "the energy for the atom to leave with its ligands, in eV", "methods_and_checks": ["A model of a step in thermal atomic layer etching. Materials and reagents are varied systematically, so this pair needn't be a known or workable etch. Each value is the energy of its equation's right side less the left, so a large positive one is a very unfavourable step. What isn't in square brackets is a gas. Each gas is the one written molecule, though some would condense or form dimers, as those of Al and Ga do strongly. Plane-wave PAW DFT, with no zero-point terms. Learned potentials proposed the structures, r²SCAN+rVV10 converged them, and any other method is a single point on those. RPBE has no dispersion term, so can put a state that dispersion binds, as it does a large adsorbed molecule, far too high. This sort missed our check against the temperatures at which chlorosilanes and TiCl₄ begin to etch fluoride powders, which tests only an order. Over 17 cases, the energy of an atom's whole removal from one flat face in r²SCAN+rVV10 put 28 of 38 like pairs (74%) in the measured order, where the mark was 75% and chance gives 50%. Those cases rest on seven slabs, and no other ligand or sort of surface was tested. With two or more ligands on the atom, one search alone can miss a far lower form. "], "members": [{"member": "1", "note": "[Ga with 1 CF₃COO] → [vacancy] + GaF₂(CF₃COO). In r²SCAN+rVV10 the vacancy can heal by 1.2 eV. The whole face can rebuild to a lower form.", "r²SCAN+rVV10": 5.63, "HSE06-D3(BJ)": 5.01, "rev-vdW-DF2": 4.54, "RPBE": 2.41, "ωB97M-V": 5.6}, {"member": "2", "note": "[Ga with 2 CF₃COO] → [vacancy] + GaF(CF₃COO)₂. In r²SCAN+rVV10 the vacancy can heal by 1.2 eV. The whole face can rebuild to a lower form.", "r²SCAN+rVV10": 5.99, "HSE06-D3(BJ)": 5.34, "rev-vdW-DF2": 4.76, "RPBE": 2.06, "ωB97M-V": 5.98}, {"member": "3", "note": "[Ga with 3 CF₃COO] → [vacancy] + Ga(CF₃COO)₃. By a learned potential, the surface with 3 CF₃COO on its Ga atom and 3 F fewer is metastable by about 1.1 eV. In r²SCAN+rVV10 the vacancy can heal by 1.2 eV. The whole face can rebuild to a lower form.", "r²SCAN+rVV10": 5.6, "HSE06-D3(BJ)": 4.87, "rev-vdW-DF2": 4.29, "RPBE": 1.03, "ωB97M-V": 5.65}], "agreement": {"margin": 0.03, "all methods but RPBE": {"on_each_member's_sign": {"agree": 3, "disagree": 0}, "on_each_pair's_order": {"agree": 2, "disagree": 1}}, "all methods": {"on_each_member's_sign": {"agree": 3, "disagree": 0}, "on_each_pair's_order": {"agree": 1, "disagree": 2}}, "HSE06-D3(BJ) against r²SCAN+rVV10": {"on_each_member's_sign": {"agree": 3, "disagree": 0}, "on_each_pair's_order": {"agree": 2, "disagree": 0, "too_close_to_tell": 1}, "mean_difference": -0.667, "mean_absolute_difference_as_percent_of_the_mean_size": 11.6, "mean_absolute_difference_in_changes_between_members_as_percent_of_their_mean_size": 28.2}, "rev-vdW-DF2 against r²SCAN+rVV10": {"on_each_member's_sign": {"agree": 3, "disagree": 0}, "on_each_pair's_order": {"agree": 2, "disagree": 0, "too_close_to_tell": 1}, "mean_difference": -1.21, "mean_absolute_difference_as_percent_of_the_mean_size": 21.1, "mean_absolute_difference_in_changes_between_members_as_percent_of_their_mean_size": 56.4}, "ωB97M-V against r²SCAN+rVV10": {"on_each_member's_sign": {"agree": 3, "disagree": 0}, "on_each_pair's_order": {"agree": 2, "disagree": 0, "too_close_to_tell": 1}, "mean_difference": 0.00333, "mean_absolute_difference_as_percent_of_the_mean_size": 0.5, "mean_absolute_difference_in_changes_between_members_as_percent_of_their_mean_size": 20.5}, "RPBE against r²SCAN+rVV10": {"on_each_member's_sign": {"agree": 3, "disagree": 0}, "on_each_pair's_order": {"agree": 1, "disagree": 1, "too_close_to_tell": 1}, "mean_difference": -3.91, "mean_absolute_difference_as_percent_of_the_mean_size": 68.1, "mean_absolute_difference_in_changes_between_members_as_percent_of_their_mean_size": 346.2}}}, {"quantity": "the energy of the whole removal from this site, in eV", "methods_and_checks": ["A model of a step in thermal atomic layer etching. Materials and reagents are varied systematically, so this pair needn't be a known or workable etch. Each value is the energy of its equation's right side less the left, so a large positive one is a very unfavourable step. What isn't in square brackets is a gas. Each gas is the one written molecule, though some would condense or form dimers, as those of Al and Ga do strongly. Plane-wave PAW DFT, with no zero-point terms. Learned potentials proposed the structures, r²SCAN+rVV10 converged them, and any other method is a single point on those. RPBE has no dispersion term, so can put a state that dispersion binds, as it does a large adsorbed molecule, far too high. This sort missed our check against the temperatures at which chlorosilanes and TiCl₄ begin to etch fluoride powders, which tests only an order. Over 17 cases, the energy of an atom's whole removal from one flat face in r²SCAN+rVV10 put 28 of 38 like pairs (74%) in the measured order, where the mark was 75% and chance gives 50%. Those cases rest on seven slabs, and no other ligand or sort of surface was tested. With two or more ligands on the atom, one search alone can miss a far lower form. "], "members": [{"member": "1", "note": "[surface] + CF₃COOH → [vacancy] + GaF₂(CF₃COO) + HF. In r²SCAN+rVV10 the vacancy can heal by 1.2 eV. The whole face can rebuild to a lower form.", "r²SCAN+rVV10": 4.62, "HSE06-D3(BJ)": 4.04, "rev-vdW-DF2": 3.72, "RPBE": 2.06, "ωB97M-V": 4.59}, {"member": "2", "note": "[surface] + 2 CF₃COOH → [vacancy] + GaF(CF₃COO)₂ + 2 HF. In r²SCAN+rVV10 the vacancy can heal by 1.2 eV. The whole face can rebuild to a lower form.", "r²SCAN+rVV10": 4.53, "HSE06-D3(BJ)": 3.98, "rev-vdW-DF2": 3.68, "RPBE": 2.14, "ωB97M-V": 4.53}, {"member": "3", "note": "[surface] + 3 CF₃COOH → [vacancy] + Ga(CF₃COO)₃ + 3 HF. In r²SCAN+rVV10 the vacancy can heal by 1.2 eV. The whole face can rebuild to a lower form.", "r²SCAN+rVV10": 4.41, "HSE06-D3(BJ)": 3.92, "rev-vdW-DF2": 3.62, "RPBE": 2.26, "ωB97M-V": 4.43}], "agreement": {"margin": 0.03, "all methods but RPBE": {"on_each_member's_sign": {"agree": 3, "disagree": 0}, "on_each_pair's_order": {"agree": 3, "disagree": 0}}, "all methods": {"on_each_member's_sign": {"agree": 3, "disagree": 0}, "on_each_pair's_order": {"agree": 0, "disagree": 3}}, "HSE06-D3(BJ) against r²SCAN+rVV10": {"on_each_member's_sign": {"agree": 3, "disagree": 0}, "on_each_pair's_order": {"agree": 3, "disagree": 0}, "mean_difference": -0.54, "mean_absolute_difference_as_percent_of_the_mean_size": 11.9, "mean_absolute_difference_in_changes_between_members_as_percent_of_their_mean_size": 42.9}, "rev-vdW-DF2 against r²SCAN+rVV10": {"on_each_member's_sign": {"agree": 3, "disagree": 0}, "on_each_pair's_order": {"agree": 3, "disagree": 0}, "mean_difference": -0.847, "mean_absolute_difference_as_percent_of_the_mean_size": 18.7, "mean_absolute_difference_in_changes_between_members_as_percent_of_their_mean_size": 52.4}, "ωB97M-V against r²SCAN+rVV10": {"on_each_member's_sign": {"agree": 3, "disagree": 0}, "on_each_pair's_order": {"agree": 3, "disagree": 0}, "mean_difference": -0.00333, "mean_absolute_difference_as_percent_of_the_mean_size": 0.4, "mean_absolute_difference_in_changes_between_members_as_percent_of_their_mean_size": 23.8}, "RPBE against r²SCAN+rVV10": {"on_each_member's_sign": {"agree": 3, "disagree": 0}, "on_each_pair's_order": {"agree": 0, "disagree": 3}, "mean_difference": -2.37, "mean_absolute_difference_as_percent_of_the_mean_size": 52.4, "mean_absolute_difference_in_changes_between_members_as_percent_of_their_mean_size": 195.2}}}]}